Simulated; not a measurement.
{"formula": "Sc8PtAg2", "space_group": "C2/m", "property": "magnetic ground state among collinear orders", "method": {"name": "r²SCAN", "program": "dft", "known_error": "On metals with no moment on V to Ni or in an f shell in our tests, it told rightly whether a magnet has a net moment or is an antiferromagnet in 4 of 7, gave moments to 7 of 18 that have no magnetic order, and made weak magnets' moments several times too large. Its competing phases and elements may have used any of our builds. Put on one zero, their energies agreed within 0.13 meV per atom in nine of ten, but about one magnetic run in fifty ended in another state."}, "notes": ["The moments are spins alone, and a site's is that within a sphere whose radius is about 0.4 of its atom's shortest bond.", "A label such as Sc1 counts that element's sites, in the structure's order.", "The values with spin–orbit coupling rest on a further run, with no atom moved and the spins started along c. All the others leave it out.", "r²SCAN can give a metal moments that are too large, or that the real one lacks, and can choose the wrong order."], "caution": "Some of these results are doubtful; see the notes after them.", "structure": {"cell": {"a": 16.157, "b": 4.86, "c": 6.433, "beta": 108.76}, "sites": [["Sc", "4i", 0.092, 0, 0.4409], ["Sc", "4i", 0.1633, 0, 0.9652], ["Sc", "4i", 0.3033, 0, 0.7004], ["Sc", "4i", 0.475, 0, 0.2192], ["Pt", "2a", 0, 0, 0], ["Ag", "4i", 0.3182, 0, 0.2941]], "relaxed_in": "r²SCAN", "starting_structure": "a calculated one from the Alexandria database"}, "values": {"magnetic_order": "antiferromagnetic", "kind_of_order_is_decided_in_this_method": true, "net_moment_μB_per_formula_unit": 0.0, "site_moments_μB": {"Sc1": [0.23, -0.23], "Sc4": [0.11, -0.11], "Pt": [0.04, -0.04]}, "with_spin_orbit": {"sizes_of_spin_moments_μB": {"Sc": {"from": 0.01, "to": 0.23}}}, "without_it_on_the_same_k_points": {"sizes_of_spin_moments_μB": {"Sc": {"from": 0.01, "to": 0.23}}}, "list_of_orders": [{"order": "the ground state's order (spins opposed in none of the Sc1–Sc1 pairs at 4.86 Å, 2/3 at 5.49 Å and none at 6.43 Å)", "energy_meV_per_magnetic_atom": -5.2}, {"order": "parallel spins", "energy_meV_per_magnetic_atom": 0}, {"order": "spins opposed in none of the Sc1–Sc1 pairs at 4.86 Å, all at 5.49 Å and all at 6.43 Å", "energy_meV_per_magnetic_atom": 4.6}, {"order": "spins opposed in none of the Sc1–Sc1 pairs at 4.86 Å, 1/3 at 5.49 Å and all at 6.43 Å", "energy_meV_per_magnetic_atom": 5.8}]}, "ground_state": {"method": "r²SCAN", "program": "dft", "energy_above_hull_meV_per_atom": 29}, "notes_on_the_results": {"notes": ["By their coarse meshes of k-points, the list's energies can be several meV off.", "Spins are parallel out to 4.86 Å, and opposed in 2/3 of the Sc1–Sc1 pairs at 5.49 Å and in none at 5.87 Å. The spins form alternating (101) layers, 2.6 Å apart.", "This is the lowest state found from 14 collinear starts. The list's distances and energies, per magnetic atom, are from rougher runs with fewer k-points, on the structure relaxed from parallel spins. With the full k-points, and relaxed only where that promised a gain, this state lies 5.5 meV per magnetic atom below parallel spins. Relaxing this order promised next to no gain, so its structure is the one to which the parallel start relaxed. The list leaves out further states, from +9.1 up. The atoms that count as magnetic here are 1/4 of the Sc."]}}